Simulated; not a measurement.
{"fragment": "I", "formula": "I", "covered_by": "Ir*, 30 in the cell, or 19.1 a nm²", "face": "IrSi(011)", "about": "Part of a network of reactions for the thermal atomic layer deposition of IrSi on itself. The slab was cut from the crystal at rev-vdW-DF2's lattice (a = 5.556, b = 3.295, c = 6.265 Å), and is 7.4 Å thick, with its lowest 50% of atoms held and Si outermost. In rev-vdW-DF2 it had the lowest surface energy, by only 1 to 3%, of 38 endings of 9 low-index faces that aren't polar, each in its smallest cell, at chemical potentials midway between those of the film's equilibria with its two neighbouring solids. In rev-vdW-DF2's tests of this slab with Cl, CO and an adatom, a finer k-mesh than the energies' moved an energy of adsorption by up to 0.03 eV (1.6%), and more held layers by 0.07 eV (4.1%), where the percentages are of those energies' mean size.", "method": "Plane-wave PAW DFT in our DFT code. rev-vdW-DF2 made the structures and vibrations, from starts that learned potentials proposed, and r²SCAN+rVV10, optB88-vdW and RPBE are single points on those structures. optB88-vdW is close kin to rev-vdW-DF2, so their agreement shows little. RPBE has no dispersion, so it binds large fragments too weakly, to the slab and to each other. A star marks what is adsorbed. Energies are electronic, with no zero-point energy unless they say so. PET-MAD ran with D3 dispersion. The slab is Ir48Si48, with its lowest 48 atoms held, in a cell of 1.57 nm² by 25 Å, with a dipole correction. Its k-mesh is 2×2 shifted for structures and 2×2 shifted for energies, which are extrapolated from a Gaussian smearing of 0.2 eV. Each energy had a search for lower electronic states. rev-vdW-DF2's also tested for a magnet, and the other methods have spin only where it found one. In a bond or a structure the slab's atoms are marked (s) and the layer's (l), and z is from the slab's highest atom under the layer alone. Atoms count as bonded within 1.22 times the sum of their covalent radii plus 0.1 Å, and hollows of different stacking aren't told apart. Wavenumbers are with the slab held still, so by the reduced mass the stretch of a bond to one of its atoms is too low, by up to about half where that atom is much the lighter. The layer is held still too, so the stretch of a heavy atom's bond to one of its light atoms can be several times too low. The layer serves as the surface. Its atoms stay near their places in the lowest arrangement found in which all touch the slab, and none of the slab's moves by over about 1.8 Å. Each energy is taken against that layer alone. Whatever the equation names is added to the whole layer. Whether such a layer would form, or last at a process's temperature, isn't tested here.", "the_layer_alone_in_rev-vdW-DF2": {"copies_by_their_bonds": {"Ir to 1 Si": 10, "Ir to 1 Ir and 2 Si": 6, "no bond to the slab": 4, "Ir to 1 Ir": 2, "Ir to 1 Ir and 1 Si": 2, "Ir to 2 Ir and 1 Si": 2, "Ir to 4 Ir and 2 Si": 2, "Ir to 4 Ir and 3 Si": 2}, "contacts_of_bonding_length_between_copies": {"Ir–Ir": 92}}, "known_errors": ["Against 9 binding energies of H, O and small molecules on Ru, Rh and Ir, derived from measurements, the mean absolute error was 0.33 eV (29% of the mean size) in rev-vdW-DF2, 0.49 (43%) in r²SCAN+rVV10, 0.33 (29%) in optB88-vdW and 0.29 (25%) in RPBE. In rev-vdW-DF2, all of them were too strong. RPBE's error is mostly that of NH₃ and two alkanes, which it binds too weakly or not at all. In rev-vdW-DF2, 7 differences between them of over 0.2 eV (0.61 on average) were 25% off, and 100% had the right sign. So rev-vdW-DF2 missed our pass mark (0.2 eV and 25%, with differences under 50% off and 85% right in sign). Trends between faces are barely tested. No measured case had a halogen, a precursor or a large ligand, or was on Mo or a compound.", "That check is of clean faces. Among spectators only two values were checked, water's binding among O on Ru and CO's barrier to burning among O on Rh (with 0.44 of a layer, against the measured 0.5), and the mean absolute error was 0.18 eV (20% of the mean size) in rev-vdW-DF2, 0.33 (37%) in r²SCAN+rVV10, 0.18 (21%) in optB88-vdW and 0.27 (30%) in RPBE. These are too few for a pass.", "A lower arrangement may exist. A fragment that is no step's reactant has seldom had such a start.", "Of 161 random states and tops on covered faces, a search twice as long from another seed found one lower by over 0.1 eV for 29 (18%), by 1.12 eV at most, and only a higher one for 25. It found one for 1 of the 2 that had none.", "In 14 random cases with no spin in the narrower cells, VASP's r²SCAN+rVV10 gave the saddles' heights over their two ends within 0.008 eV of this program's on average (1.0% of their mean size), and 0.04 eV at worst."], "search": "The learned potential PET-MAD relaxed 32 starts. Another learned potential relaxed the lowest again, with more starts. DFT relaxed 4 of the proposed structures.", "reaction": "I(g) → I*", "its_energy_eV": {"covered": {"rev-vdW-DF2": -3.11, "r²SCAN+rVV10": -3.24, "optB88-vdW": -3.01, "RPBE": -2.44, "range": "0.80 eV, 27% of their mean size (0.23 eV without RPBE)", "signs": "agree"}, "clean": {"rev-vdW-DF2": -2.56, "r²SCAN+rVV10": -2.67, "optB88-vdW": -2.56, "RPBE": -2.14}}, "rise_from_the_clean_face_eV": {"rev-vdW-DF2": -0.55, "r²SCAN+rVV10": -0.57, "optB88-vdW": -0.45, "RPBE": -0.3, "range": "0.27 eV, 58% of their mean size (0.12 eV without RPBE)", "signs": "agree"}, "in_rev-vdW-DF2": {"bonded": "I to 3 Ir", "bonded_on_the_clean_face": "I to 1 Si", "bonds_to_the_slab_Å": {"I1–Ir(l)": [2.69, 2.69, 2.96]}, "bader_charge_e": 0.06, "work_function_eV": {"the_layer_alone": 5.57, "with_it": 5.33}, "wavenumbers_cm-1": "44 107 113", "structure_Å": "I1 0.00 0.00 4.08; Ir(l) 0.05 0.60 1.18; Ir(l) 2.23 0.33 2.61; Ir(l) -2.01 -0.69 2.43"}, "notes_on_the_results": {"doubts": ["I* moves an atom of the slab or the layer by 0.8 Å, so it doesn't simply lie on the face as that was cut."]}, "run_times": ["a search for a fragment's layers with the learned potential PET-MAD (132 atoms): 4,849 s on 16 vCPUs (AMD EPYC).", "anneals by molecular dynamics, and relaxations with a learned potential, and not DFT (126 atoms): 136 s on one shared H100.", "relaxations with a learned potential, and not DFT, 2 runs (126 to 127 atoms): 2 to 3 s each on one shared H100.", "rev-vdW-DF2 relaxation of a slab in our DFT code, 9 runs (126 to 127 atoms): 272 to 932 s each on 16 vCPUs (AMD EPYC, Intel Xeon).", "rev-vdW-DF2 single point on a slab in our DFT code, with a search for lower electronic states, 3 runs (126 to 127 atoms): 58 to 1,340 s each on 16 vCPUs (AMD EPYC, Intel Xeon).", "a search for a fragment's poses with the learned potential PET-MAD (127 atoms): 111 s on 16 vCPUs (AMD EPYC).", "r²SCAN+rVV10 single point on a slab in our DFT code, with a search for lower electronic states, 2 runs (126 to 127 atoms): 200 to 339 s each on 16 vCPUs (AMD EPYC).", "optB88-vdW single point on a slab in our DFT code, with a search for lower electronic states, 2 runs (126 to 127 atoms): 59 to 82 s each on 16 vCPUs (AMD EPYC).", "RPBE single point on a slab in our DFT code, with a search for lower electronic states, 2 runs (126 to 127 atoms): 40 to 68 s each on 16 vCPUs (AMD EPYC).", "rev-vdW-DF2 force constants of an adsorbate by finite differences in our DFT code (127 atoms): 202 s on 16 vCPUs (AMD EPYC)."]}